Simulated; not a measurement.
{"formula": "Sr2Pd4Ge3Si", "space_group": "P-4m2", "property": "relaxed structure and formation energy", "method": {"name": "r²SCAN", "program": "dft", "known_error": "On alloys and other crystals with few anions or none in our tests, it missed measured formation enthalpies by 0.05 eV per atom and volumes by 1.5% on average. Its competing phases and elements may have used any of our builds. Put on one zero, their energies agreed within 0.13 meV per atom in nine of ten, but about one magnetic run in fifty ended in another state."}, "notes": ["A learned potential took the relaxation's first steps, and DFT finished it. No distortion of lower symmetry was looked for, except any that an order of spins or orbitals brings, so the crystal may be unstable against one.", "The hull is built from a list of measured and predicted phases of these elements, in the same method. Most of those were relaxed by a learned potential and then loosely by DFT, which in a few left the potential's cell as it was.", "In our tests the cohesive energies of 22 transition metals missed by 0.4 eV per atom on average, and a compound carries its elements' errors in proportion.", "The states at the Fermi level are averaged over about 0.1 eV.", "A label such as Pd1 counts that element's sites, in the structure's order.", "Our list of phases has no other structure of this formula, so none was compared."], "values": {"formation_energy_eV_per_atom": -0.708, "energy_above_hull_meV_per_atom": 33, "cohesive_energy_eV_per_atom": 4.34, "band_gap_eV": 0.0, "states_at_fermi_level_per_eV_per_atom": 0.44, "unenhanced_sommerfeld_coefficient_mJ_per_K2_per_mol_of_atoms": 1.04, "density_g_per_cm3": 7.22, "volume_Å3_per_atom": 19.48, "magnetic_order": "none", "dimensions_of_bonding": 3, "is_polar": false, "nearest_neighbours_Å": {"Pd–Ge": 2.5, "Pd–Si": 2.5, "Sr–Ge": 3.33}, "neighbours": {"Sr": "6 Ge (2 at 3.33 and 4 at 3.35 Å), 2 Si at 3.33 Å and 8 Pd (4 at 3.34 and 4 at 3.40 Å) [1 more Ge at 3.90 Å]", "Pd1 and Pd2": "4 Ge at 2.53 Å, 4 Pd at 3.08 Å and 4 Sr at 3.40 Å", "Pd3": "3 Ge (2 at 2.50 and 1 at 2.60 Å), 2 Si at 2.50 Å and 4 Sr at 3.34 Å", "Ge1": "4 Pd at 2.50 Å, 4 Si at 3.08 Å and 4 Sr at 3.33 Å", "Ge2": "5 Pd (4 at 2.53 and 1 at 2.60 Å) and 4 Sr at 3.35 Å [1 more Sr at 3.90 Å]", "Si": "4 Pd at 2.50 Å, 4 Ge at 3.08 Å and 4 Sr at 3.33 Å"}, "lowest_mixture_of_other_formulas": [{"formula": "SrPd2Ge2", "space_group": "I4/mmm", "share_of_atoms": 0.6, "formation_energy_eV_per_atom": -0.731, "structure_is_from": "the Materials Project"}, {"formula": "Sr2Pd5Si4", "space_group": "Cmce", "share_of_atoms": 0.22, "formation_energy_eV_per_atom": -0.78, "structure_is_by_analogy": true}, {"formula": "Sr2PdGe3", "space_group": "Fmmm", "share_of_atoms": 0.12, "formation_energy_eV_per_atom": -0.753, "structure_is_from": "Alexandria"}, {"formula": "Pd2Si", "space_group": "P-62m", "share_of_atoms": 0.06, "formation_energy_eV_per_atom": -0.683, "structure_is_from": "the Materials Project"}], "energy_above_that_mixture_meV_per_atom": 33}, "structure": {"cell": {"a": 4.358, "c": 10.258}, "sites": [["Sr", "2g", 0, 0.5, 0.2544], ["Pd", "1a", 0, 0, 0], ["Pd", "1b", 0.5, 0.5, 0], ["Pd", "2g", 0, 0.5, 0.6205], ["Ge", "1c", 0.5, 0.5, 0.5], ["Ge", "2g", 0, 0.5, 0.8743], ["Si", "1d", 0, 0, 0.5]], "relaxed_in": "r²SCAN", "before_relaxation": {"source": "a calculated one from the Alexandria database", "space_group": "P-4m2", "cell": {"a": 4.376, "c": 10.396}, "sites": [["Sr", "2g", 0, 0.5, 0.2553], ["Pd", "1a", 0, 0, 0], ["Pd", "1b", 0.5, 0.5, 0], ["Pd", "2g", 0, 0.5, 0.6226], ["Ge", "1c", 0.5, 0.5, 0.5], ["Ge", "2g", 0, 0.5, 0.8736], ["Si", "1d", 0, 0, 0.5]]}}, "notes_on_the_results": {"notes": ["The formation energy is relative to fcc Sr (ferromagnetic in r²SCAN, unlike the real metal; the moments lower that metal by about 8 meV per Sr atom), fcc Pd (ferromagnetic in r²SCAN, unlike the real metal; the moments lower that metal by about 10 meV per Pd atom), diamond Ge and diamond Si.", "No lower state came from starting with parallel spins."]}, "run_times": {"relaxation_and_ground_state": ["The learned potential PET-MAD, first guess at the structure, which DFT may not use (10 atoms): 10 s on 4 vCPUs (AMD EPYC).", "r²SCAN single point, 5 runs (10 atoms): from 14 s (192 k-points, light settings) to 25 s (192 k-points, spin-polarised, light settings) on 4 vCPUs (AMD EPYC), summing to 1.7 min.", "r²SCAN relaxation (10 atoms, 196 k-points, 6 steps): 38 s on 4 vCPUs (AMD EPYC).", "r²SCAN single point with band energies (10 atoms, 256 k-points, bands at 115 k-points): 15 s on 16 vCPUs (AMD EPYC).", "Together these used 14 vCPU-minutes."]}}